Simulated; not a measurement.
{"reaction": "SiF3 → SiF2 + F", "what": "Loss of F from silicon trifluoride as a radical, in the gas", "about": "Each species is calculated as one uncharged molecule in vacuum, in its lowest form found, whatever its form in a real solid, liquid or vapour. Molecules are chosen to fill series, and some have never been made.", "series": ["Loss of F from MF3 as a radical, in the gas", "Loss of X from SiX3 as a radical, in the gas", "Loss of F from SiFₙ as a radical, in the gas"], "method": {"program": "The DFT code, in Gaussian basis sets, with all electrons and scalar relativity (X2C).", "structures": "Shapes, conformers and spins were searched with the learned potential OrbMol-v2. The lowest few of each spin were then relaxed in PBE0-D3(BJ), which also gave the harmonic vibrations. That used x2c-TZVPPall on C and H, and the energies' basis on other atoms.", "energies": "Single points on those structures, each with a search for lower electronic states, in x2c-TZVPPall (quadruple zeta from K on) with added diffuse functions, and with no counterpoise correction. Open shells are unrestricted, and so is a singlet where that lowers it. Each species has the spin that is lowest in ωB97M-V, which is the main method. ωB97M(2) is a double hybrid.", "CCSD(T)": "On restricted Hartree–Fock orbitals, in x2c-TZVPPall, plus MP2's change on going to x2c-QZVPPall with added diffuse functions. Hf to Hg instead have cc-pwCVTZ-PP and cc-pwCVQZ-PP, with core potentials. The valence is correlated, with any shells just under it, and the rest is frozen. It isn't extrapolated to a complete basis.", "thermal_terms": "An ideal gas at 1 bar, of rigid rotors with PBE0-D3(BJ)'s unscaled harmonic vibrations. The entropy of modes under about 100 cm⁻¹ is damped by Grimme's formula. Only one conformer counts, so entropies and free energies of floppy molecules are rough. All the methods share these terms, and the spin–orbit shift.", "charges_and_bond_orders": "Intrinsic charges and spin populations come from the DFT code's own form of intrinsic atomic orbitals, and bond orders are Wiberg–Mayer indices in similar orbitals.", "spin_orbit_coupling": "Only degenerate radicals' first-order lowering is counted, from their PBE0 orbitals, or for a free atom from the DFT code's built-in PBE atom."}, "check_against_measurements": "On 36 measured main-group bond enthalpies (nearly all to H, halogens or alkyls, and none of them to Ga or In), ωB97M-V is off by a mean of 10 kJ/mol (3.1%), and passes the marks that were set beforehand. Its changes between like molecules are 18% off, and 40 of the 40 clear ones have the right sign. The other methods' mean errors are PBE0-D3(BJ) 4.7% on 39, r²SCAN-D4 5.4% on 39, ωB97M(2) 3.3%, CCSD(T) 3.3% on 38. Cases that the two ωB97M functionals were probably fitted to don't count for those.", "check_of_the_search": "Of 139 random reactions that were searched again, with 2.5 times the effort and other random starts, 0 of 263 species and 2 of 32 saddles came out over 4 kJ/mol lower. The largest fall in a barrier was 41 kJ/mol (13%). The reaction enthalpies moved by a mean of 0.1 kJ/mol (0.04%). That leaves out 1 whose repeat hadn't ended.", "products_less_reactants": {"enthalpy_at_298_K_kJ_per_mol": {"ωB97M-V": 415.7, "PBE0-D3(BJ)": 438.4, "r²SCAN-D4": 465.3, "ωB97M(2)": 423.6, "CCSD(T)": 436.1}, "agreement": "The 5 values agree on its sign. They span 50 kJ/mol, or 12% of ωB97M-V's.", "its_parts_kJ_per_mol": {"ωB97M-V electronic energy": 423.0, "spin–orbit shift": -1.7, "PBE0-D3(BJ) zero-point energy": -9.9, "heating to 298 K": 4.3}, "PBE0-D3(BJ)_entropy_at_298_K_J_per_mol_K": 133, "ωB97M-V_Gibbs_energy_at_1_bar_kJ_per_mol": {"298 K": 376, "500 K": 349, "700 K": 322}, "D3(BJ)_dispersion's_part_of_PBE0's_value_kJ_per_mol": 1.5}, "the_broken_bond_in_PBE0-D3(BJ)": {"ligand": "F", "distances_Å": {"Si–F": 1.581}, "bond_order": 0.73, "relaxed_force_constant_N_per_m": 555, "ligand's_intrinsic_charge_e": -0.54, "ligand's_Bader_charge_e": -0.85, "electronic_energy_to_part_the_unrelaxed_fragments_kJ_per_mol": 451, "their_relaxation_afterwards_kJ_per_mol": {"the rest": -6, "the ligand": 0}}, "ceilings_on_the_rate": {"method": "A rough ceiling, as no path was searched: the equilibrium constant, times the rate at which the two products would rejoin if every collision of hard spheres 5 Å across did so, and at most kT/h. A barrier to rejoining, a change of spin or the need to line up makes the real rate lower, perhaps by powers of ten. It's the forward rate alone, in the high-pressure limit, so a small molecule at a reactor's pressure can be far slower, and a surface far faster. The rates aren't checked against measurements, and an error of 10 kJ/mol changes one 8-fold at 300 °C. The methods share their entropies, whose error can be tenfold too, and isn't in the spread.", "200 °C": {"log10_of_the_rate_per_s": {"ωB97M-V": -28.9, "PBE0-D3(BJ)": -31.4, "r²SCAN-D4": -34.4, "ωB97M(2)": -29.8, "CCSD(T)": -31.2}, "spread_across_methods_in_powers_of_ten": 5.5, "in_ωB97M-V": {"set_by": "the products' parting", "ΔH_kJ_per_mol": 417, "log10_of_the_prefactor_of_exp(−ΔH/RT)_per_s": 17.1}}, "300 °C": {"log10_of_the_rate_per_s": {"ωB97M-V": -21.0, "PBE0-D3(BJ)": -23.0, "r²SCAN-D4": -25.5, "ωB97M(2)": -21.7, "CCSD(T)": -22.8}, "spread_across_methods_in_powers_of_ten": 4.5, "in_ωB97M-V": {"set_by": "the products' parting", "ΔH_kJ_per_mol": 417, "log10_of_the_prefactor_of_exp(−ΔH/RT)_per_s": 17.0}}, "400 °C": {"log10_of_the_rate_per_s": {"ωB97M-V": -15.3, "PBE0-D3(BJ)": -17.1, "r²SCAN-D4": -19.2, "ωB97M(2)": -16.0, "CCSD(T)": -16.9}, "spread_across_methods_in_powers_of_ten": 3.9, "in_ωB97M-V": {"set_by": "the products' parting", "ΔH_kJ_per_mol": 417, "log10_of_the_prefactor_of_exp(−ΔH/RT)_per_s": 17.0}}}, "species": [{"species": "SiF3", "name": "silicon trifluoride", "formula": "F3Si", "spin": "doublet", "⟨S²⟩_in_ωB97M-V": 0.751, "starts_relaxed": {"by the learned potential": 16, "by DFT, until clearly higher": 3}, "in_PBE0-D3(BJ)": {"bonds_to_the_centre": [{"ligand": "F", "count": 3, "distances_Å": {"Si–F": 1.581}, "bond_order": 0.73, "relaxed_force_constant_N_per_m": 555, "ligand's_intrinsic_charge_e": -0.54}], "angles_degrees": {"F–Si–F": [108]}, "centre's_charge_e": {"intrinsic": 1.63, "Bader": 2.55}, "centre's_intrinsic_spin_population": 0.83, "dipole_moment_D": 1.11, "highest_filled_level_eV": -7.92, "orbital_gap_eV": 4.48, "zero_point_energy_kJ_per_mol": 22.1, "entropy_at_298_K_J_per_mol_K": 283, "strongest_harmonic_infrared_bands_[cm⁻¹,km/mol]": [[282, 20], [399, 58], [826, 75], [954, 371]], "atoms_Å": "Si 0.000 0.000 0.000; F -1.015 0.765 0.940; F -0.079 0.652 -1.438; F 1.459 0.234 0.562"}}, {"species": "SiF2", "name": "silicon difluoride", "formula": "F2Si", "spin": "singlet", "spins_tried": ["singlet", "triplet"], "starts_relaxed": {"by the learned potential": 14, "by DFT, until clearly higher": 6}, "in_PBE0-D3(BJ)": {"bonds_to_the_centre": [{"ligand": "F", "count": 2, "distances_Å": {"Si–F": 1.602}, "bond_order": 0.76, "relaxed_force_constant_N_per_m": 484, "ligand's_intrinsic_charge_e": -0.55}], "angles_degrees": {"F–Si–F": [101]}, "centre's_charge_e": {"intrinsic": 1.09, "Bader": 1.74}, "dipole_moment_D": 1.12, "highest_filled_level_eV": -8.38, "orbital_gap_eV": 6.16, "zero_point_energy_kJ_per_mol": 12.2, "entropy_at_298_K_J_per_mol_K": 257, "strongest_harmonic_infrared_bands_[cm⁻¹,km/mol]": [[336, 17], [846, 133], [860, 175]], "atoms_Å": "Si 0.000 0.000 0.000; F 0.879 0.233 -1.319; F 1.005 -0.890 0.874"}}, {"species": "F", "name": "fluorine atom", "formula": "F", "smiles": "[F]", "spin": "doublet", "⟨S²⟩_in_ωB97M-V": 0.752}], "run_times": ["search over shapes, conformers and spins, with the learned potential OrbMol-v2, 2 runs (3 to 4 atoms): 14 to 37 s each on 4 vCPUs (AMD EPYC).", "PBE0-D3(BJ) relaxations and vibrations, in the DFT code, 3 runs (1 to 4 atoms): 4 to 34 s each on 4 vCPUs (AMD EPYC).", "single points in four functionals, with PBE0's charges and bond orders, in the DFT code, 3 runs (1 to 4 atoms): 3 to 13 s each on 4 vCPUs (AMD EPYC).", "CCSD(T) in a triple-zeta basis, and MP2 in a quadruple-zeta one, in the DFT code, 3 runs (1 to 4 atoms): 4 to 16 s each on 4 vCPUs (AMD EPYC).", "PBE0-D3(BJ) single points of the two unrelaxed fragments, in the DFT code (3 atoms): 5 s on 4 vCPUs (AMD EPYC)."]}